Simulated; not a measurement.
{"formula": "TlSbF6", "space_group": "R-3m", "property": "Seebeck coefficient against doping and temperature", "of": {"carriers": "holes"}, "method": {"name": "Boltzmann equation at a constant relaxation time, on HSE06's bands with spin–orbit coupling, as our own script fitted them to its levels and r²SCAN's", "program": "The DFT code and BoltzTraP2 26.3.1", "known_error": "In our only tests with gaps over 1 eV in r²SCAN, on three oxides and TiCoSb, whose gaps reach 2.2 eV, it fell short of all 14 measured coefficients, typically by a third."}, "notes": ["BoltzTraP2 interpolated the bands from 173 k-points that symmetry leaves distinct, and misses further points near the edges by about 1 meV.", "Each mass is that of one parabolic band with as many holes and the same conductivity or Seebeck coefficient.", "The values without an axis are for grains of all orientations side by side.", "While one sign of carrier conducts, the coefficient depends on how the relaxation time changes with energy, and not on its length. The second set of values has scattering in proportion to the density of states, which in doped crystals missed measurements by more, nearly always falling short, and sometimes had the wrong sign.", "Doping only moves the Fermi level in the static crystal's bands, which is crude at 10²¹ per cm³. Phonon drag and polarons are left out, and whether the crystal can be so doped or so heated isn't calculated.", "The remaining notes are on the crystal's structure and ground state.", "A real form can lie above another if it is made at high pressure or temperature. DFT can also misrank two forms, as r²SCAN puts rutile above anatase, and hcp Co above bcc.", "Without spin–orbit coupling, the gap in r²SCAN of a halide of Tl or Pb is typically about 10% too narrow."], "caution": "Some of these results are doubtful; see the notes after them.", "structure": {"cell": {"a": 7.754, "c": 7.717}, "sites": [["Tl", "3a", 0, 0, 0], ["Sb", "3b", 0, 0, 0.5], ["F", "18h", 0.114, 0.886, 0.6451]], "relaxed_in": "r²SCAN", "starting_structure": "a calculated one from the Materials Project"}, "values": {"net_doping_per_cm3": [1e+18, 1e+19, 1e+20, 1e+21], "seebeck_coefficient_microvolt_per_K": {"300 K": [766, 567, 369, 169], "600 K": [810, 612, 413, 213], "900 K": [831, 632, 434, 233]}, "seebeck_coefficient_with_scattering_by_density_of_states_microvolt_per_K": {"300 K": [765, 566, 369, 174], "600 K": [826, 628, 430, 233], "900 K": [869, 671, 473, 276]}, "seebeck_coefficient_by_axis_microvolt_per_K": {"a": {"300 K": [767, 569, 370, 170], "600 K": [811, 613, 414, 214], "900 K": [831, 633, 434, 233]}, "c": {"300 K": [758, 560, 362, 163], "600 K": [805, 607, 408, 208], "900 K": [830, 631, 433, 233]}}, "conductivity_over_relaxation_time_1e18_per_ohm_m_s": {"300 K": [0.0085, 0.085, 0.85, 8.2], "600 K": [0.0075, 0.075, 0.75, 7.2], "900 K": [0.0067, 0.067, 0.67, 6.5]}, "conductivity_over_relaxation_time_by_axis_1e18_per_ohm_m_s": {"a": {"300 K": [0.01, 0.1, 1.0, 9.9], "600 K": [0.0091, 0.091, 0.91, 8.8], "900 K": [0.0082, 0.082, 0.81, 7.9]}, "c": {"300 K": [0.0052, 0.052, 0.51, 4.8], "600 K": [0.0043, 0.043, 0.43, 4.1], "900 K": [0.0038, 0.038, 0.38, 3.7]}}, "fermi_level_below_the_valence_band_top_eV": {"300 K": [-0.18, -0.12, -0.06, 0.01], "600 K": [-0.39, -0.28, -0.16, -0.03], "900 K": [-0.62, -0.44, -0.26, -0.07]}, "conductivity_mass_in_electron_masses": {"300 K": [3.3, 3.3, 3.3, 3.4], "600 K": [3.8, 3.8, 3.8, 3.9], "900 K": [4.2, 4.2, 4.2, 4.3]}, "seebeck_mass_in_electron_masses": {"300 K": [8.2, 8.2, 8.1, 7.3], "600 K": [5.8, 5.8, 5.8, 5.3], "900 K": [4.5, 4.5, 4.5, 4.2]}, "highest_power_factor_over_relaxation_time_1e10_W_per_m_K2_s": {"300 K": 24, "600 K": 33, "900 K": 35}, "doping_at_that_power_factor_per_cm3": {"300 K": 9e+20, "600 K": 1e+21, "900 K": 1e+21}, "seebeck_coefficient_at_that_power_factor_microvolt_per_K": {"300 K": 179, "600 K": 213, "900 K": 233}, "gap_of_these_bands_eV": 5.57}, "ground_state": {"method": "r²SCAN", "program": "dft", "energy_above_hull_meV_per_atom": 6, "magnetic_order": "none"}, "notes_on_the_results": {"notes": ["The bands are r²SCAN's, corrected by a fit to HSE06's own levels at 46 k-points. Near the edges the fit misses a point that is left out of it by about 2 meV, on average.", "The bands have a gap of 5.57 eV, against a gap of 4.86 eV in r²SCAN with spin–orbit coupling.", "Within 0.3 eV of their top, the valence bands have maxima at a point near k = (0, 0.61, 0.64) (one valley). Here k is in the reciprocal axes of the conventional cell. Valleys with a barrier of under 15 meV between them count as one.", "The highest power factor is sought among the dopings of 10¹⁷ to 10²¹ per cm³ that give the coefficient the carriers' own sign, and leave the Fermi level within 0.5 eV of the gap. At 600 and 900 K it is still rising at one of those limits.", "The remaining notes are on the crystal's structure and ground state.", "The crystal lies 6 meV per atom above another structure of this formula, one built by analogy with a form of TlAsF₆, in space group R-3."]}, "run_times": {"this_property": ["r²SCAN+SOC single point with band energies, 2 runs (8 atoms, 80 k-points): 8 s (bands at 44 k-points) and 13 s (bands at 169 k-points) on 16 vCPUs (AMD EPYC).", "r²SCAN+SOC single point with band energies, 2 runs (8 atoms, 80 k-points): 10 s (bands at 12 k-points) and 23 s (bands at 4 k-points) on 4 vCPUs (Intel Xeon).", "Gaussian-process model of a hybrid's correction to the bands, 3 runs: 1 s each on 4 vCPUs (AMD EPYC), summing to 3 s.", "HSE06+SOC single point with band energies, 2 runs (8 atoms, 54 k-points, light settings): 61 s (bands at 15 k-points) and 80 s (bands at 19 k-points) on 16 vCPUs (AMD EPYC).", "BoltzTraP2, band interpolation and Boltzmann transport (8 atoms, 2 bands, 173 irreducible k-points): 4 s on 4 vCPUs (AMD EPYC).", "BoltzTraP2, band interpolation and search for valleys (8 atoms, 2 bands, 173 irreducible k-points): 2 s on 4 vCPUs (AMD EPYC).", "Together these used 46 vCPU-minutes."]}}